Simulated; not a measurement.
{"formula": "TlZnInF6", "space_group": "Imma", "property": "Bader charges", "method": {"name": "r²SCAN, with Bader's analysis of the density", "program": "our DFT code", "known_error": "In our tests on over 100 crystals, our DFT code's and VASP's mean charges of an element differed by 0.01 e in the median, and by about 0.3 e at most, in perchlorates, where our DFT code's match a calculation with all the electrons."}, "notes": ["A Bader charge is not an oxidation state: in a salt it's usually smaller, and in an alloy it also counts how the atoms share the space.", "Our own script averages the atoms' charges, and gives any maximum of the density on a bond between two like atoms of a non-metal or metalloid to those atoms.", "The values leave out spin–orbit coupling.", "The remaining notes are on the crystal's structure and ground state.", "Without spin–orbit coupling, the gap in r²SCAN of a halide of Tl or Pb is typically about 10% too narrow.", "With spin–orbit coupling a gap in r²SCAN is usually too narrow, so it needn't be nearer the real one than the gap without."], "structure": {"cell": {"a": 7.389, "b": 7.772, "c": 10.863}, "sites": [["Tl", "4e", 0, 0.25, 0.5398], ["Zn", "4c", 0.25, 0.25, 0.25], ["In", "4a", 0, 0, 0], ["F", "4e", 0, 0.25, 0.3068], ["F", "4e", 0, 0.25, 0.9259], ["F", "16j", 0.2095, 0.0678, 0.1166]], "relaxed_in": "r²SCAN", "starting_structure": "a calculated one from the Alexandria database"}, "values": {"mean_charges_e": {"Tl": 0.9, "Zn": 1.54, "In": 2.2, "F": -0.77}, "mean_basin_volumes_Å3": {"Tl": 33.9, "Zn": 8.4, "In": 11.2, "F": 15.4}}, "ground_state": {"method": "r²SCAN", "program": "our DFT code", "energy_above_hull_meV_per_atom": 24, "magnetic_order": "none"}, "notes_on_the_results": {"notes": ["The basins leave out 6% of the cell, where the density is under 0.001 electrons per bohr³."]}, "run_times": {"this_property": ["Our DFT code, r²SCAN single point with Bader charges (18 atoms, 5×5×5 k-mesh): 33 s on 4 vCPUs (Intel Xeon)."]}}